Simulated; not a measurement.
{"formula": "BaMgBiF", "space_group": "P4/nmm", "property": "point defect", "of": {"defect": "F vacancy"}, "method": {"name": "DD-RSH-CAM supercell at one k-point, with the atoms held where r²SCAN+rVV10 left them after a search in PBEsol, and corrected for its size", "program": "VASP 6.6.1, with our DFT code for the band gap and the permittivities, and pydefect 0.10.1 for the correction", "known_error": "Seven anion vacancies' levels were 0.2 eV from measured ones on average."}, "notes": ["Charges from +1 to −1 were calculated, in a supercell of 48 atoms whose images lie 10.4 Å apart. There, at one mean-value k-point, away from Γ, VASP relaxed five defect structures with PBEsol, and then, with r²SCAN+rVV10, the best at each charge that the defect held. A relaxation stops, often at its first step in the second functional, once it is predicted to gain under 4 meV more in the first or 8 meV in the second, and that gain is counted. One that runs out of steps may have up to 50 meV left. The size correction (after Kumagai and Oba) uses a static permittivity of 14.4 to 15.7 by axis.", "In our tests on seven alkali halides, DD-RSH-CAM's gap was within 0.45 eV of the measured one in five, and 0.8 and 1.3 eV too wide in the two fluorides. So this gap may be too wide, and levels may lie nearer one edge or both than is given.", "The remaining notes are on the crystal's structure and ground state.", "Without spin–orbit coupling, the gap in r²SCAN+rVV10 of a compound of Pb, Bi or Po can be far wider than the real one, as it is in PbTe and Bi₂Te₃.", "With spin–orbit coupling a gap in r²SCAN+rVV10 is usually too narrow, so it needn't be nearer the real one than the gap without."], "structure": {"origin_choice": 2, "cell": {"a": 4.656, "c": 9.748}, "sites": [["Ba", "2c", 0.25, 0.25, 0.3655], ["Mg", "2a", 0.75, 0.25, 0], ["Bi", "2c", 0.25, 0.25, 0.8156], ["F", "2b", 0.75, 0.25, 0.5]], "relaxed_in": "r²SCAN+rVV10", "starting_structure": "a calculated one, made by putting other elements into a structure from the Materials Project or the Crystallography Open Database and relaxing it with the learned potential PET-OMat"}, "values": {"host_band_gap_eV": 1.71, "stable_charges": [1, 0], "transition_levels": [{"charges": "+1/0", "above_valence_band_eV": 1.25, "below_conduction_band_eV": 0.46}]}, "ground_state": {"method": "r²SCAN+rVV10", "program": "our DFT code", "energy_above_hull_meV_per_atom": 0, "magnetic_order": "none"}, "notes_on_the_results": {"notes": ["VASP then ran DD-RSH-CAM on two of the defect's structures and on the perfect cell, with the atoms held. Those are the states that were stable in r²SCAN or might become so, and the hybrid hasn't tested any other charge. The valence-band top is the perfect cell's highest level, moved by r²SCAN's step from its k-point to the true top, and the gap of 1.7 eV is DD-RSH-CAM's by our DFT code. These values leave out spin–orbit coupling, which narrows the ground state's gap by 0.56 eV. DD-RSH-CAM's share of exact exchange falls from 100% at short range to 14% at long range, which is the inverse of the crystal's electronic permittivity, and is half way between at 0.4 Å.", "As the Fermi level rises through the gap, the defect's charge goes from +1 to 0. (+1/0) lies 1.25 eV above the valence-band top and 0.46 eV below the conduction-band bottom. No negative state was found to be stable in the gap.", "Counting from the valence-band top, the study from r²SCAN+rVV10's energies, in HSE06's gap of 1.5 eV, has (+1/0) at 1.01 eV. That puts (+1/0) 0.49 eV below HSE06's conduction-band bottom.", "At a charge of +1, its 4 nearest Ba (at first 2.67 Å away) move about 0.2 Å outwards. At a charge of 0, with one unpaired electron and 82% of the atoms' spin on four Ba, its 4 nearest Ba (at first 2.67 Å away) move about 0.05 Å outwards."]}, "run_times": {"this_property": ["Our DFT code, r²SCAN DFPT permittivity and Born charges with their ground state (8 atoms, 100 k-points, 500-point k-mesh for the density and further k-points of its own for the field's response): 41 s on 16 vCPUs (AMD EPYC).", "Our DFT code, RPA@r²SCAN dielectric matrix at one q-point with its ground state (8 atoms, 4 k-points, 882 empty bands, 150 eV screening cutoff): 17 s on 16 vCPUs (AMD EPYC).", "Our DFT code, DD-RSH-CAM single point (8 atoms, 64 k-points): 37 s on 16 vCPUs (AMD EPYC).", "Our DFT code, r²SCAN single point, 2 runs (8 atoms): 9 s (75 k-points) and 16 s (192 k-points) on 4 vCPUs (AMD EPYC).", "Our DFT code, r²SCAN single point with band energies, 2 runs (8 atoms, 75 k-points): 7 s (bands at 3 k-points) and 25 s (bands at 58 k-points) on 4 vCPUs (AMD EPYC).", "Our DFT code, HSE06 single point (8 atoms, 64 k-points): 24 s on 16 vCPUs (AMD EPYC).", "Our DFT code, r²SCAN single point with band energies (8 atoms, 147 k-points, bands at 4 k-points): 11 s on 4 vCPUs (AMD EPYC).", "Our DFT code, r²SCAN DFPT Γ-point phonons, permittivity and Born charges with their ground state (8 atoms, 100 k-points, 500-point k-mesh for the density and further k-points of its own for the field's response): 59 s on 16 vCPUs (AMD EPYC).", "pydefect, finite-size charge corrections, 5 runs: 2 s each on 4 vCPUs, summing to 10 s.", "Its runs, timed or not, include those on the perfect crystal, and the semilocal search for the defect's structures."]}}